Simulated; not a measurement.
{"material": "amorphous Al₆₅Pb₂₅Si₁₀ oxide", "nominal_atomic_percent": {"Al": 26.8, "O": 58.76, "Pb": 10.31, "Si": 4.12}, "how_its_cells_were_made": "The learned potential PET-MAD-S 1.6 cooled 6 melts of about 97 atoms (starting temperature 3300 to 3900 K) at 72 to 85 K/ps, with its pressure corrected to DFT's, to 45% of their starting temperature, and then to 300 K in a few ps. VASP, in r²SCAN+rVV10 without spin, then relaxed each glass's atoms and volume at 0 K. Springs kept the hot anions from pairing. So fast a quench leaves more disorder than a real glass has, and the composition may really crystallise or unmix.", "cell": "Number 5 of 6. One cell's values scatter about the glass's.", "atoms_in_the_cell": {"Al": 26, "O": 57, "Pb": 10, "Si": 4}, "structure": {"method": "A learned potential's quench, last relaxed in r²SCAN+rVV10 by our DFT code.", "cubic_cell_side_angstrom": 10.928, "positions_angstrom": {"Al": [[1.06, 3.23, 9.88], [9.6, 6.32, 6.82], [8.53, 7.35, 4.48], [0.01, 9.72, 7.93], [1.08, 1.91, 1.93], [5.78, 8.09, 8.79], [10.58, 4.91, 4.32], [8.02, 9.14, 6.58], [1.41, 7.04, 8.5], [10.21, 5.56, 9.88], [3.51, 5.29, 0.36], [2.97, 7.72, 1.5], [7.43, 1.14, 5.82], [3.55, 2.32, 7.61], [8.85, 7.95, 9.27], [9.13, 2.22, 3.37], [5.16, 4.11, 5.25], [7.86, 4.04, 5.5], [4.18, 5.18, 8.18], [9.49, 6.47, 1.9], [3.43, 3.97, 3.11], [1.19, 4.85, 1.65], [6.25, 6.84, 6.52], [4.18, 1.26, 4.93], [1.71, 5.93, 6.14], [10.4, 0.68, 10.54]], "O": [[4.11, 5.26, 4.23], [4.08, 7.01, 0.24], [10.68, 5.27, 2.55], [2.03, 2.61, 8.53], [7.92, 10.86, 6.95], [7.6, 2.65, 6.6], [2.67, 5.99, 7.71], [9.11, 4.65, 6.67], [10.46, 3.9, 9.33], [5.78, 0.82, 5.41], [1.85, 9.65, 3.52], [7.21, 8.06, 9.82], [8.29, 2.53, 1.88], [2.39, 0.82, 1.88], [6.56, 2.57, 10.89], [10.91, 0.28, 8.89], [8.37, 9.07, 4.79], [6.42, 8.65, 7.26], [4.72, 1.53, 8.61], [4.11, 2.86, 4.29], [0.54, 2.01, 0.2], [10.73, 1.57, 3.05], [2.39, 6.05, 1.81], [6.85, 0.29, 1.35], [5.35, 6.52, 8.09], [4.25, 3.85, 6.93], [3.66, 9.55, 1.43], [10.08, 8.63, 10.25], [9.18, 6.34, 8.64], [10.0, 6.48, 4.91], [5.23, 7.41, 5.22], [8.02, 7.13, 6.23], [6.61, 3.69, 4.19], [8.72, 1.14, 10.54], [1.51, 8.8, 8.38], [4.84, 9.27, 9.67], [4.04, 10.93, 3.73], [6.43, 5.1, 6.12], [2.57, 7.13, 5.15], [2.99, 1.29, 6.26], [1.57, 8.48, 0.59], [1.12, 4.6, 5.22], [8.3, 0.98, 4.29], [9.21, 5.8, 0.35], [4.21, 4.52, 9.8], [0.8, 6.36, 9.92], [8.09, 6.64, 2.96], [9.38, 8.83, 7.77], [0.46, 10.33, 6.29], [10.24, 8.07, 1.94], [9.26, 3.72, 4.29], [0.4, 6.7, 7.07], [10.78, 10.46, 0.91], [1.88, 4.28, 0.1], [1.8, 3.45, 2.58], [4.35, 4.22, 1.61], [4.02, 7.67, 2.96]], "Pb": [[6.54, 10.36, 3.5], [2.57, 9.51, 5.83], [0.52, 1.75, 6.85], [8.11, 3.82, 8.53], [6.53, 0.21, 8.88], [2.75, 10.11, 10.12], [5.84, 8.45, 0.84], [10.48, 10.18, 3.74], [4.37, 2.36, 10.8], [6.8, 4.49, 2.07]], "Si": [[10.91, 8.85, 0.68], [2.96, 10.44, 2.63], [7.6, 1.57, 0.73], [3.99, 6.91, 4.35]]}}, "density": {"method": "The volume that VASP's r²SCAN+rVV10 gave after the learned potential's quench.", "known_error": "It was 4% from the measured density (root mean square) in 45 oxide glasses and dense films.", "g_per_cm3": 4.83}, "thermal_conductivity": {"method": "Calculated by the harmonic theory of Allen and Feldman, in r²SCAN+rVV10 without spin, by our plane-wave PAW DFT code. That relaxed the cell's atoms again at its volume, to 0.003 eV/Å, and found its force constants by perturbation theory, at 500 eV and Γ. They were interpolated to 4×4×4 wavevectors, with the long-ranged forces of the Born charges. A mode's diffusivity sums its couplings to the others by the heat flux, and we gave that sum's delta function a Gaussian's standard deviation of 1.3 meV, which is four spacings of the lower half of the modes. The modes have Bose–Einstein statistics, and the structure is frozen at every temperature. Anharmonicity, the long free paths of sound waves, any electrons' heat and a film's interfaces are left out.", "known_error": "It usually reads low, and it failed its check on films. For about 55 bulk oxide glasses at room temperature, it gave a median 0.8 of the measured value, and 0.65 to 1.1 for eight in ten. About a quarter of those were measured as diffusivities, which we multiplied by our own heat capacities. For 19 oxide and nitride films the median was 0.8 too, but that range was 0.5 to 1.6, and it predicted the changes between one laboratory's films no better than assuming none. In–Zn and In–Ga–Zn oxides read 0.45 to 0.75, and no oxide of Hf or Zr could be checked. Other temperatures are nearly unchecked, and the cold values can be much lower still, as Si₃N₄'s was at 100 K.", "at_300_k_w_per_m_k": 0.842, "along_x_y_and_z_at_300_k_w_per_m_k": [0.814, 0.811, 0.9], "by_temperature_w_per_m_k": {"100 K": 0.364, "150 K": 0.545, "200 K": 0.678, "250 K": 0.773, "300 K": 0.842, "400 K": 0.93, "500 K": 0.98, "600 K": 1.01}}, "dielectric_response": {"method": "Perturbation theory in r²SCAN+rVV10 by our DFT code, on a shifted 2×2×2 mesh, with the ions' part from the harmonic modes at Γ. One soft mode can dominate that part in a cell.", "known_error": "These weren't themselves checked against measurements. In 356 oxide cells both constants were a median 2% above those of a method in VASP, whose static constant erred by about 25% against measured oxides. That one was 1.6 to 1.8 times too high for five of nine films with much La or Zr, and only 0.4 to 0.6 of the four highest measured constants, those of Nb₂O₅, SrTa₂O₆, LaLuO₃ and a bismuth borate.", "electronic_dielectric_constant": 3.33, "static_dielectric_constant": 12.3, "mean_born_charges_e": {"Al": 2.77, "O": -1.99, "Pb": 2.86, "Si": 3.2}}, "run_times": ["r²SCAN+rVV10 relaxation, perturbation theory with a field and Allen–Feldman sums in our DFT code (97 atoms): 378 s on 16 vCPUs (AMD EPYC)."]}